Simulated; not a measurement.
{"formula": "Nd3SnN", "space_group": "Pm-3m", "property": "electron–phonon coupling and superconductivity", "method": {"name": "An attempt at harmonic phonons and their coupling to the electrons by linear response in r²SCAN, without spin–orbit coupling", "program": "our DFT code", "known_error": "In our tests, several metals that have been made had an imaginary phonon in PBEsol, and of the 48 that didn't, three had one in r²SCAN."}, "notes": ["The second relaxation and the linear response have no dispersion forces.", "The remaining notes are on the crystal's structure and ground state.", "Nd is calculated as trivalent, with its 4f electrons held in the core, so their moment and levels are left out. Its PAW file is pslibrary's, regenerated with an added f projector that was set by agreement with VASP.", "The ground state's values with spin–orbit coupling are our DFT code's without it, plus the changes that VASP finds in r²SCAN, since our DFT code can't add it with our PAW files that hold 4f electrons in the core."], "values": {"electron_phonon_coupling_lambda": null, "superconducting_temperature_without_4f_moments_K": null}, "structure": {"cell": {"a": 4.982}, "sites": [["Nd", "3c", 0, 0.5, 0.5], ["Sn", "1a", 0, 0, 0], ["N", "1b", 0.5, 0.5, 0.5]], "relaxed_in": "r²SCAN+rVV10", "starting_structure": "a calculated one from the Materials Project"}, "ground_state": {"method": "r²SCAN+rVV10", "program": "our DFT code", "energy_above_hull_meV_per_atom": 0, "magnetic_order_without_4f_moments": "none"}, "notes_on_the_results": {"notes": ["No value is given. In r²SCAN it has an imaginary harmonic phonon, of 3.8i meV at q = (0.5, 0.5, 0) in the reciprocal axes of the cell that is given. The crystal may distort, or be held by its atoms' own motion, or the functional may be wrong. A mode this small can also come from too few k-points. In that phonon, Nd has 100% of the atoms' mean square displacement. Of the mean square motion between Nd and its nearest neighbours (N), nearly all is across the bonds. There were 2 runs, in which the phonons' mesh, the k-points and the Fermi surface's mesh stood for supercells of the following widths. At 15, 30 and 80 Å, some phonons came out imaginary between the calculated wavevectors. At 17, 35 and 104 Å, a calculated phonon was imaginary, at 3.8i meV. For the linear response, the crystal was first relaxed again in r²SCAN, where its volume is 1.2% larger."]}, "run_times": {"this_property": ["Our DFT code, r²SCAN single point, 2 runs (5 atoms): 7 s (5×5×5 k-mesh) and 11 s (686 k-points) on 4 vCPUs (Intel Xeon).", "Our DFT code, r²SCAN relaxation (5 atoms, 500 k-points, 4 steps): 28 s on 4 vCPUs (Intel Xeon).", "Our DFT code, r²SCAN DFPT electron–phonon coupling with its ground state, Boltzmann resistivity and Eliashberg equations, completed despite an imaginary phonon (5 atoms, 6×6×6 k-mesh, 3×3×3 q-mesh, 16×16×16 fine k- and q-mesh): 7.1 min on 16 vCPUs (Intel Xeon).", "Our DFT code, r²SCAN DFPT electron–phonon coupling with its ground state, Boltzmann resistivity and Eliashberg equations, stopped early after an imaginary phonon (5 atoms, 256 k-points, 32-point q-mesh): 2.5 min on 16 vCPUs (Intel Xeon).", "Together these used 2.6 vCPU-hours."]}}